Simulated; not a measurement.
{"formula": "CaAl2As2O7", "space_group": "R32", "property": "Seebeck coefficient against doping and temperature", "of": {"carriers": "electrons"}, "method": {"name": "Boltzmann equation at a constant relaxation time, on HSE06's bands with spin–orbit coupling, as our own script fitted them to its levels and r²SCAN's", "program": "The DFT code and BoltzTraP2 26.3.1", "known_error": "In our only tests with gaps over 1 eV in r²SCAN, on three oxides and TiCoSb, whose gaps reach 2.2 eV, it fell short of all 14 measured coefficients, typically by a third."}, "notes": ["BoltzTraP2 interpolated the bands from 122 k-points that symmetry leaves distinct, and misses further points near the edges by about 1 meV.", "Each mass is that of one parabolic band with as many electrons and the same conductivity or Seebeck coefficient.", "While one sign of carrier conducts, the coefficient depends on how the relaxation time changes with energy, and not on its length. The second set of values has scattering in proportion to the density of states, which in doped crystals missed measurements by more, nearly always falling short, and sometimes had the wrong sign.", "The highest power factor is sought among the dopings of 10¹⁷ to 10²¹ per cm³ that give the coefficient the carriers' own sign, and leave the Fermi level within 0.5 eV of the gap.", "Doping only moves the Fermi level in the static crystal's bands, which is crude at 10²¹ per cm³. Phonon drag and polarons are left out, and whether the crystal can be so doped or so heated isn't calculated.", "The remaining notes are on the crystal's structure and ground state.", "The gap in r²SCAN is typically 20 to 30% too narrow, by our tests."], "caution": "Some of these results are doubtful; see the notes after them.", "values": {"net_doping_per_cm3": [1e+18, 1e+19, 1e+20, 1e+21], "seebeck_coefficient_microvolt_per_K": {"300 K": [-645, -447, -249, -66], "600 K": [-703, -505, -306, -112], "900 K": [-734, -535, -337, -138]}, "seebeck_coefficient_with_scattering_by_density_of_states_microvolt_per_K": {"300 K": [-637, -439, -242, -59], "600 K": [-693, -495, -296, -99], "900 K": [-720, -522, -323, -122]}, "seebeck_coefficient_by_axis_microvolt_per_K": {"a": {"300 K": [-645, -447, -248, -66], "600 K": [-703, -504, -306, -111], "900 K": [-733, -535, -336, -137]}, "c": {"300 K": [-649, -451, -254, -80], "600 K": [-727, -529, -332, -150], "900 K": [-786, -587, -390, -203]}}, "conductivity_over_relaxation_time_1e18_per_ohm_m_s": {"300 K": [0.021, 0.21, 2.1, 20], "600 K": [0.02, 0.2, 2.0, 19], "900 K": [0.019, 0.19, 1.9, 17]}, "conductivity_over_relaxation_time_by_axis_1e18_per_ohm_m_s": {"a": {"300 K": [0.032, 0.32, 3.1, 30], "600 K": [0.03, 0.3, 3.0, 28], "900 K": [0.028, 0.28, 2.8, 26]}, "c": {"300 K": [0.00069, 0.0069, 0.069, 0.72], "600 K": [0.00072, 0.0072, 0.073, 0.78], "900 K": [0.0008, 0.008, 0.081, 0.88]}}, "fermi_level_above_the_conduction_band_bottom_eV": {"300 K": [-0.14, -0.08, -0.02, 0.1], "600 K": [-0.32, -0.2, -0.08, 0.09], "900 K": [-0.51, -0.33, -0.15, 0.07]}, "conductivity_mass_in_electron_masses": {"300 K": [1.3, 1.3, 1.3, 1.4], "600 K": [1.4, 1.4, 1.4, 1.5], "900 K": [1.5, 1.5, 1.5, 1.6]}, "seebeck_mass_in_electron_masses": {"300 K": [3.2, 3.2, 3.1, 2.2], "600 K": [2.5, 2.5, 2.5, 2.1], "900 K": [2.1, 2.1, 2.1, 1.8]}, "highest_power_factor_over_relaxation_time_1e10_W_per_m_K2_s": {"300 K": 15, "600 K": 28, "900 K": 36}, "doping_at_that_power_factor_per_cm3": {"300 K": 3e+20, "600 K": 5e+20, "900 K": 6e+20}, "seebeck_coefficient_at_that_power_factor_microvolt_per_K": {"300 K": -170, "600 K": -175, "900 K": -181}, "gap_of_these_bands_eV": 5.53}, "structure": {"cell": {"a": 5.112, "c": 22.973}, "sites": [["Ca", "3a", 0, 0, 0], ["Al", "6c", 0, 0, 0.4262], ["As", "6c", 0, 0, 0.2293], ["O", "3b", 0, 0, 0.5], ["O", "18f", 0.0134, 0.3859, 0.9352]], "relaxed_in": "r²SCAN", "starting_structure": "a calculated one from the Open Quantum Materials Database"}, "ground_state": {"method": "r²SCAN", "program": "dft", "energy_above_hull_meV_per_atom": 18, "magnetic_order": "none"}, "notes_on_the_results": {"notes": ["The bands are r²SCAN's, corrected by a fit to HSE06's own levels at 46 k-points. Near the edges the fit misses a point that is left out of it by about 1 meV, on average.", "The bands have a gap of 5.53 eV, against a gap of 4.69 eV in r²SCAN with spin–orbit coupling.", "Within 0.3 eV of their bottom, the conduction bands have minima at a point near k = (0.33, 0.35, 0.24) (2 valleys, in one spin–orbit branch) and at a point near k = (0.35, 0.35, 0) (2 valleys, in one spin–orbit branch, 0.01 eV higher). Here k is in the reciprocal axes of the conventional cell. Valleys with a barrier of under 15 meV between them count as one. Where the coupling parts the spins, a valley that is named for a point may lie beside it.", "The values without an axis are for grains of all orientations side by side. It can conduct under 5% as well along c as it does at best, so the coefficient there is of little use."]}, "run_times": {"this_property": ["r²SCAN+SOC single point with band energies, 2 runs (12 atoms, 49 k-points): 21 s (bands at 35 k-points) and 47 s (bands at 136 k-points) on 16 vCPUs (Intel Xeon).", "r²SCAN+SOC single point with band energies, 2 runs (12 atoms, 49 k-points): 19 s (bands at 4 k-points) and 23 s (bands at 5 k-points) on 4 vCPUs (Intel Xeon).", "Gaussian-process model of a hybrid's correction to the bands, 3 runs: 1 s each on 4 vCPUs (AMD EPYC), summing to 3 s.", "HSE06+SOC single point with band energies, 2 runs (12 atoms, 25 k-points, light settings): 2.4 min (bands at 18 k-points) and 3.6 min (bands at 23 k-points) on 16 vCPUs (Intel Xeon).", "BoltzTraP2, band interpolation and Boltzmann transport (12 atoms, 14 bands, 122 irreducible k-points): 6 s on 4 vCPUs (AMD EPYC).", "BoltzTraP2, band interpolation and search for valleys (12 atoms, 14 bands, 122 irreducible k-points): 2 s on 4 vCPUs (AMD EPYC).", "Together these used 2.0 vCPU-hours."]}}